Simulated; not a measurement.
{"defect": "a dangling bond on Si, backed by three Si (a centre of the Pb family)", "passivant": "F", "place": "1.3 Å into the Si from interface 2, Si(001) under SiO₂", "stack": "SiO₂ on Si(001) (model 2)", "series": ["one dangling bond's passivants (at H136, a dangling bond on Si, backed by three Si (a centre of the Pb family)) in a stack of SiO₂ on Si(001) (model 2), by the passivant", "F on the dangling bonds in a stack of SiO₂ on Si(001) (model 2)"], "model": "The clean cell has 257 atoms and is 12.2 × 12.2 Å in the plane. It repeats 18 Å of Si and 12 Å of amorphous SiO₂, with no vacuum. In the plane the Si has r²SCAN's lattice constant (a = 5.444 Å). The film is one small, fully bonded network of about 2.2 g/cm³, which stands in for the glass. The channel's atoms with one, two and three bonds to O number 5, 4 and 3 at interface 1, and 3, 4 and 5 at interface 2. The cell is one of 48 networks that were annealed by switching bonds under a model of springs, with six H atoms on chosen sorts of site. The learned potential PET-MAD relaxed the lowest, and r²SCAN chose among eight for a low energy, a clean gap, a small field in the channel and a usual density. The cell was aged until 47 anneals and pushes with PET-MAD proposed nothing that r²SCAN put 0.01 eV lower. r²SCAN then relaxed its atoms and its period. A real interface has many local structures, and this is only one.", "method": "Plane-wave PAW DFT in our DFT code, with waves that fade out about a cutoff of 510 eV and end at 561, the one k-point (¼, ¼, ¼) and 0.01 eV of Gaussian smearing. The meta-GGA r²SCAN and the screened hybrid HSE06 each relaxed all the atoms, at a fixed lattice. The learned potential PET-MAD, which knows no charge, relaxed 12 starts of the bare defect and 40 with the passivant, and proposed their forms. Rough neutral single points, and then the relaxed states' orbitals, suggested which charges could be stable with the Fermi level between about -1.6 and 2.7 eV on HSE06's scale below. No charge past ±4 was tried, nor past ±2 in a cell that differs from the clean one only by an O atom or an added H. r²SCAN relaxed the likeliest forms, and any that were built by rule, with the charge +1, 0 or −1 when bare and 0 with the passivant. In each charge that the passivated one held, it also relaxed any new form among the lowest two that another learned potential found from those forms and 32 or more distortions. For the passivated defect that search had two rounds, whose starts and forms are counted together, repeats included. The second had more and other distortions, and handed up to twice as many forms to r²SCAN. HSE06 relaxed the lowest of them, and further starts. Each charge's lowest state was then solved again with a free spin and a search for lower electronic states. A charge counts only if it stays at the defect, and its periodic images are removed by this study's own solution of Komsa and Pasquarello's model for layered dielectrics. The single points are only of the charges that HSE06 holds. So small a cell can't show a shallow level. A layer's band edges are calculated apart, in the same functional on a k-mesh, and lined up by the potential at its inner atoms. They are the bulk material's, and lack a thin layer's confinement, though a monolayer's are those of the lone sheet. A crystal's have r²SCAN's shift from spin–orbit coupling, which nothing else has, and a glass's lie in the tails of its bands. No energy has vibrations or temperature.", "known_errors": "Against 10 measured activation energies of H₂'s reaction with dangling bonds and of the H's loss, with zero-point terms, HSE06 was 0.35 eV off on average (16% of their size). That missed our marks, but beat predicting no change between like cases. The others' mean misses were: HISS 0.36 eV (17%), r²SCAN 0.39 eV (18%). At the Si and Ge of a channel, its barriers counted from H₂ in the gas were on average 0.33 eV too low (21%), and its energies to free an H atom 0.48 eV too high (18%). Some of the measured barriers count from H₂ dissolved in the oxide, which could move that first error by 0.1 eV (6%) either way. Those are all in Si, SiGe, SiC or SiO₂, and no other material's, passivant's or step's energy was checked. r²SCAN's anharmonic X–H stretches were on average 2.6% from 12 measured ones, some of them on free surfaces. That failed our check, as it did no better between like cases than predicting no change. Against 10 measured levels of dangling bonds at Si and SiC under SiO₂, HSE06 was 0.58 eV off on average (28% of the gap). That failed our check, as it did no better between like cases than predicting no change. On Si its +1/0 levels were on average 0.31 eV too low (28%), and its 0/−1 levels 0.13 eV too high (12%). On SiC those of a C adatom over a second-layer C, which may not be the measured centre, were 2.01 eV too high (62%). Against 46 measured levels of main-group defects in bulk crystals, placed in the middle of such stacks' channels, HSE06 gave a value for 43, and was 0.13 eV off on average (7% of the gap). That missed our marks, but beat predicting no change between like cases. Against 24 measured levels of transition metals placed likewise, HSE06 was 0.18 eV off on average (13% of the gap). That passed our check. Against 9 measured levels in insulators, which are less surely assigned, HSE06 gave a value for 7, and was 0.54 eV off on average (8% of the insulator's calculated gap), mostly too low. That missed our marks, but beat predicting no change between like cases. Against 36 measured valence offsets at insulators, HSE06 was 0.73 eV off on average (36% of their size), mostly too low. That missed our marks, but beat predicting no change between like cases. HSE06's isotropic hyperfine couplings were a median of 22% from 9 measured ones. That missed our marks, but beat predicting no change between like cases. This stack's HSE06 barrier for holes from Si into amorphous SiO₂, as a mean over its interfaces, is 0.73 eV (16%) under the median of 4 laboratories' measurements. This stack's HSE06 barrier for electrons from the valence edge of Si into amorphous SiO₂, as a mean over its interfaces, is 0.51 eV (12%) under the median of 2 laboratories' measurements. A 4×4 k-mesh moved r²SCAN's formation energies of seven defects by up to 0.03 eV (about 1%) in a stack on Si that is 12 Å wide, and a Si vacancy's by 0.18 eV (about 5%) in one of 11 Å. The search for forms had one round unless the method says two, and it can miss a lower one, above all in a glass. After one round, a harder search put some charge over 0.1 eV lower in r²SCAN in 18 of 70 random defects, by 0.55 eV on average (19% of those formation energies) and up to 1.3. After two, a third round did so in 8 of 50 others, by 0.47 eV on average (23% of those formation energies) and up to 1.0. A state with fewer than two unpaired electrons had our DFT code's light search for lower electronic states, and its standard one lowered none of 180 such states. In 139 defects, VASP's r²SCAN levels on the same structures differed by 0.02 eV on average (0.8% of the first layer's HSE06 gap). In 73 cases drawn at random, a wider search from another seed found a passivated form over 0.1 eV lower in r²SCAN for 21, by up to 3.44 eV (74% of its binding energy). In 69 cases, VASP's r²SCAN binding energy on the same structures differed by 0.03 eV on average (0.5%).", "notes": ["The stack was built round an H atom at this site, so a larger passivant may have less room than one that was there as the insulator grew.", "In each charge the search preferred forms in which the passivant stays as a cap on that atom. One with other bonds can be lower.", "The lone interstitial: In HSE06's charge +1 it brings the new bonds Si74–F258 and Si85–F258. In HSE06's charge −1 it brings the new bond Si54–F258.", "Bare: At a level outside the gap of Si, one of the two charges would in time give its carrier to those bands. It stays at the defect here, since this thin cell's gap is wider or its own atoms hold it.", "With the passivant: No other charge was run, as no form had an orbital at the defect that could take one in that range. This cell can't show a shallow level.", "The interstitial F that some binding energies count from isn't at the named place in every charge. In HSE06 its charge −1 lies 8.9 Å into the Si."], "conventions": "Edges, levels and orbitals count from each functional's own valence edge of Si, where that layer comes nearest to the bare defect, though a lone interstitial inside that layer counts from the edge at its own place. A built-in field makes that edge vary with depth, which moves any energy that changes the charge. A binding energy is what it takes to remove the passivant, and a reaction energy is negative where passivation gives energy off. An energy at an edge or at mid-gap has the Fermi level there in Si, and each defect in its lowest held charge. Atoms keep their numbers in the clean stack, added ones follow those, and z runs across the layers. Each near atom is at its periodic image nearest the defect, so a bond may cross the cell's edge. An IAO charge is an atom's charge in our DFT code's intrinsic atomic orbitals.", "band_edges_eV": {"HSE06": {"Si": {"valence": 0.0, "conduction": 1.13}, "amorphous SiO₂": {"valence": -3.73, "conduction": 3.74}}, "HISS": {"Si": {"valence": 0.0, "conduction": 1.41}, "amorphous SiO₂": {"valence": -4.26, "conduction": 4.29}}, "TASK": {"Si": {"valence": 0.0, "conduction": 1.0}, "amorphous SiO₂": {"valence": -3.58, "conduction": 4.91}}, "r²SCAN": {"Si": {"valence": 0.0, "conduction": 0.76}, "amorphous SiO₂": {"valence": -3.15, "conduction": 3.21}}, "G₀W₀ from HSE06, in the bulk crystal, on HSE06's scale, with no like correction to the defect's levels": {"known_error": "G₀W₀'s edges aren't shown to be better than the hybrids'. It has no vertex terms or vibrations, its gap of Si is 1.41 eV, or 26% over the 1.12 measured at room temperature, and a start from r²SCAN made seven crystals' gaps 6 to 15% narrower.", "Si": {"valence": -0.55, "conduction": 0.86}}}, "binding_energy_eV": {"against a free F atom": {"with both in charge 0": {"HSE06": 5.38, "HISS": 5.49, "r²SCAN": 5.55}, "at the valence edge": {"HSE06": 5.38, "HISS": 5.49, "r²SCAN": 5.55}, "at mid-gap": {"HSE06": 5.38, "HISS": 5.49, "r²SCAN": 5.55}, "at the conduction edge": {"HSE06": 4.98, "HISS": 5.16, "r²SCAN": 5.28}}, "against interstitial F, as found at one place 7.2 Å into the Si": {"at the valence edge, where HSE06 gives that the charge +1": {"HSE06": 2.29, "r²SCAN": 2.49}, "at mid-gap, where HSE06 gives that the charge +1": {"HSE06": 2.85, "r²SCAN": 2.87}, "at the conduction edge, where HSE06 gives that the charge −1": {"HSE06": 2.29, "r²SCAN": 2.49}}}, "reaction_energy_at_mid-gap_eV": {"exchanging atoms with F₂ molecules": {"HSE06": -4.61, "HISS": -4.85, "r²SCAN": -4.69}, "from HF, giving off 1/2 H₂": {"HSE06": -1.7, "HISS": -1.81, "r²SCAN": -1.88}}, "effect on the gap of Si": {"bare, it has a deep level in the gap; with the passivant, it is neutral across the gap": ["HSE06", "HISS", "r²SCAN"]}, "lowest_held_charges_as_the_Fermi_level_rises_through_that_gap": {"bare": {"HSE06": ["0", "−1"], "HISS": ["0", "−1"], "TASK": ["0", "−1"], "r²SCAN": ["0", "−1"]}, "passivated": {"HSE06": ["0"], "HISS": ["0"], "r²SCAN": ["0"]}}, "charge_transition_levels_eV": {"bare": {"+1/0": {"HSE06": -0.18, "HISS": -0.07, "TASK": -0.52, "r²SCAN": -0.39}, "0/−1": {"HSE06": 0.72, "HISS": 1.07, "TASK": 0.54, "r²SCAN": 0.49}}, "passivated": "No deep level was found."}, "agreement_of_the_functionals": {"spread_of_the_binding_energy_at_mid-gap": "0.17 eV, or 3% of HSE06's binding energy", "all_give_the_reaction_with_the_elements_one_sign": true, "all_give_one_effect_on_the_gap": true}, "bare_at_mid-gap_in_HSE06": [{"charge": "0", "net_spin_moment_mu_B": 1, "atoms": [{"atom": "Si4", "bonds_angstrom": {"Si135": 2.275, "Si15": 2.294, "Si17": 2.304}, "bond_angles_degrees": [100.6, 119.7, 120.3], "iao_charge": -0.11, "iao_charge_in_the_clean_stack": 0.0}], "largest_move_of_a_host_atom_angstrom": {"within 5 Å": 0.07, "beyond": 0.04}, "hirshfeld_spins": {"Si4": 0.57}, "hyperfine_couplings_MHz": [{"atom": "Si4", "isotope": "Si-29", "isotropic": -280.2, "principal_values": [-423.4, -209.4, -207.8]}, {"atom": "Si24", "isotope": "Si-29", "isotropic": -34.3, "principal_values": [-37.4, -33.1, -32.6]}, {"atom": "Si26", "isotope": "Si-29", "isotropic": -25.1, "principal_values": [-32.2, -22.0, -21.2]}, {"atom": "Si135", "isotope": "Si-29", "isotropic": -18.7, "principal_values": [-25.7, -16.4, -14.1]}], "localised_orbitals": [{"eV": 1.16, "spin": "down", "filling": 0.0, "share_on_the_near_atoms": 0.72, "largest_shares": {"Si4": 0.39}}], "included_correction_for_periodic_images_eV": 0.0}], "passivated_in_HSE06": [{"charge": "0", "net_spin_moment_mu_B": 0, "atoms": [{"atom": "F258", "bonds_angstrom": {"Si4": 1.625}, "iao_charge": -0.55}, {"atom": "Si4", "bonds_angstrom": {"F258": 1.625, "Si135": 2.271, "Si15": 2.309, "Si17": 2.325}, "bond_angles_degrees": [101.6, 102.0, 104.2, 105.7, 118.8, 122.4], "iao_charge": 0.5, "iao_charge_in_the_clean_stack": 0.0}], "new_bonds_angstrom": {"Si4–F258": 1.62}, "largest_move_of_a_host_atom_angstrom": {"within 5 Å": 0.13, "beyond": 0.06}, "included_correction_for_periodic_images_eV": 0.0, "near_atoms_angstrom": {"Si4": [0.76, 0.27, 0.11], "F258": [-0.76, -0.27, -0.11], "Si135": [1.57, 0.21, -2.01], "Si15": [0.49, 2.24, 1.28], "Si17": [1.91, -1.48, 1.11], "O242": [1.18, -1.18, -2.75], "Si24": [-1.31, 1.46, 2.56], "O181": [-2.31, -2.36, 0.04], "Si23": [0.08, -2.2, 2.48], "Si13": [-3.15, 0.79, 1.2], "O188": [1.11, 1.44, -2.97], "Si8": [-3.35, -1.14, -0.28], "O195": [3.15, 0.36, -1.76], "O199": [-3.1, -0.75, -1.85], "Si151": [-0.14, 3.72, -0.44], "O205": [-1.47, 3.26, -1.24], "Si12": [-1.77, -3.16, 1.34], "O229": [1.14, 3.63, -1.43], "Si26": [2.49, 2.75, 2.44]}}], "run_times": ["r²SCAN relaxation in our DFT code, 21 runs (256 to 258 atoms): 60 to 259 s each on 16 vCPUs (AMD EPYC).", "search of the defect's forms with the learned potential PET-MAD, 5 runs (256 to 258 atoms): 185 to 558 s each on 16 vCPUs (AMD EPYC, Intel Xeon).", "r²SCAN single point with a search for lower states in our DFT code, 7 runs (256 to 258 atoms): 96 to 506 s each on 16 vCPUs (AMD EPYC).", "r²SCAN rough single points on the proposed forms in our DFT code, 5 runs (256 to 258 atoms): 23 to 100 s each on 16 vCPUs (AMD EPYC, AMD EPYC 9755).", "HSE06 relaxation in our DFT code, 4 runs (256 to 257 atoms): 15 to 29 s each on one H200.", "HSE06 single point with a search for lower states in our DFT code, 4 runs (256 to 257 atoms): 36 to 38 s each on one H200.", "HISS single point with a search for lower states in our DFT code, 4 runs (256 to 257 atoms): 46 to 71 s each on one H200.", "TASK single point with a search for lower states in our DFT code, 4 runs (256 to 257 atoms): 112 to 419 s each on 16 vCPUs (AMD EPYC).", "relaxations with a learned potential, and not DFT, 6 runs (257 to 258 atoms): 4 to 9 s each on one shared H100.", "HSE06 relaxation in our DFT code, 5 runs (257 to 258 atoms): 242 to 648 s each on 16 vCPUs (AMD EPYC, AMD EPYC 9755).", "HSE06 single point with a search for lower states in our DFT code, 4 runs (257 to 258 atoms): 489 to 663 s each on 32 vCPUs (AMD EPYC).", "HISS single point with a search for lower states in our DFT code (257 atoms): 645 s on 32 vCPUs (AMD EPYC)."]}